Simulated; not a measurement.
{"series": "Ions by the loss of H from MHMeCl, in the gas", "what_changes": "the central atom, M", "about": "These values are gathered from the members' own records, and the series may have further members that aren't given here. A pair of members is compared in the methods that have both. The methods disagree on it if two put it in opposite orders, each by more than any stated margin, and it's otherwise too close to tell if one is within that margin. Signs are counted likewise. A percentage is null where the mean size is within the margin. Agreement between methods doesn't show that they're right.", "quantities": [{"quantity": "the threshold at 0 K of dissociative attachment, with the electron on what is lost, in eV", "methods_and_checks": ["A threshold is the least energy that an electron has to bring for the parts at rest, with no barrier or resonance calculated, and a negative one means that the step gives out energy. Single points in PySCF, in a triple-zeta basis with diffuse functions (quadruple zeta for CCSD(T)), on ωB97X-D3(BJ) structures, with a shared spin–orbit shift and, unless the value is vertical, zero-point energy. A member may never have been made. Each ion has the lowest form that any start reached. Other isomers weren't searched for, and may lie lower. Thresholds of attachment aren't checked against measurements."], "members": [{"member": "e⁻ + BHMeCl → BMeCl + H⁻", "ωB97M-V": 3.72, "PBE0-D3(BJ)": 3.67, "r²SCAN-D4": 3.52, "B2GP-PLYP-D3(BJ)": 3.85, "CCSD(T)": 3.71}, {"member": "e⁻ + AlHMeCl → AlMeCl + H⁻", "ωB97M-V": 2.87, "PBE0-D3(BJ)": 2.78, "r²SCAN-D4": 2.72, "B2GP-PLYP-D3(BJ)": 2.98, "CCSD(T)": 2.87}, {"member": "e⁻ + GaHMeCl → GaMeCl + H⁻", "ωB97M-V": 2.55, "PBE0-D3(BJ)": 2.59, "r²SCAN-D4": 2.52, "B2GP-PLYP-D3(BJ)": 2.73, "CCSD(T)": 2.64}, {"member": "e⁻ + InHMeCl → InMeCl + H⁻", "ωB97M-V": 2.17, "PBE0-D3(BJ)": 2.17, "r²SCAN-D4": 2.08, "B2GP-PLYP-D3(BJ)": 2.27, "CCSD(T)": 2.18}, {"member": "e⁻ + SiHMeCl → SiMeCl + H⁻", "ωB97M-V": 1.52, "PBE0-D3(BJ)": 1.92, "r²SCAN-D4": 1.98, "B2GP-PLYP-D3(BJ)": 1.92, "CCSD(T)": 1.69}, {"member": "e⁻ + GeHMeCl → GeMeCl + H⁻", "ωB97M-V": 1.01, "PBE0-D3(BJ)": 1.26, "r²SCAN-D4": 1.28, "B2GP-PLYP-D3(BJ)": 1.28, "CCSD(T)": 1.11}], "agreement": {"margin": 0.05, "all methods": {"on_each_member's_sign": {"agree": 6, "disagree": 0}, "on_each_pair's_order": {"agree": 15, "disagree": 0}}, "PBE0-D3(BJ) against ωB97M-V": {"on_each_member's_sign": {"agree": 6, "disagree": 0}, "on_each_pair's_order": {"agree": 15, "disagree": 0}, "mean_difference": 0.0917, "mean_absolute_difference_as_percent_of_the_mean_size": 6.0, "mean_absolute_difference_in_changes_between_members_as_percent_of_their_mean_size": 18.9}, "r²SCAN-D4 against ωB97M-V": {"on_each_member's_sign": {"agree": 6, "disagree": 0}, "on_each_pair's_order": {"agree": 15, "disagree": 0}, "mean_difference": 0.0433, "mean_absolute_difference_as_percent_of_the_mean_size": 8.7, "mean_absolute_difference_in_changes_between_members_as_percent_of_their_mean_size": 25.7}, "B2GP-PLYP-D3(BJ) against ωB97M-V": {"on_each_member's_sign": {"agree": 6, "disagree": 0}, "on_each_pair's_order": {"agree": 15, "disagree": 0}, "mean_difference": 0.198, "mean_absolute_difference_as_percent_of_the_mean_size": 8.6, "mean_absolute_difference_in_changes_between_members_as_percent_of_their_mean_size": 11.3}, "CCSD(T) against ωB97M-V": {"on_each_member's_sign": {"agree": 6, "disagree": 0}, "on_each_pair's_order": {"agree": 15, "disagree": 0}, "mean_difference": 0.06, "mean_absolute_difference_as_percent_of_the_mean_size": 2.7, "mean_absolute_difference_in_changes_between_members_as_percent_of_their_mean_size": 7.1}}}, {"quantity": "the threshold at 0 K of dissociative ionisation, in eV", "methods_and_checks": ["A threshold is the least energy that an electron has to bring for the parts at rest, with no barrier or resonance calculated, and a negative one means that the step gives out energy. Single points in PySCF, in a triple-zeta basis with diffuse functions (quadruple zeta for CCSD(T)), on ωB97X-D3(BJ) structures, with a shared spin–orbit shift and, unless the value is vertical, zero-point energy. A member may never have been made. Each ion has the lowest form that any start reached. Other isomers weren't searched for, and may lie lower. The check that follows covers only the members that are marked as within it. On 16 measured thresholds of dissociative ionisation (of halomethanes, three hydrides and three carbonyls), ωB97M-V is off by a mean of 0.25 eV (2.1%), which passes the limit of 3% that was set beforehand, as do its trends."], "members": [{"member": "e⁻ + BHMeCl → BMeCl⁺ + H + 2 e⁻", "ωB97M-V": 11.01, "PBE0-D3(BJ)": 11.0, "r²SCAN-D4": 10.99, "B2GP-PLYP-D3(BJ)": 11.0, "CCSD(T)": 11.12}, {"member": "e⁻ + AlHMeCl → AlMeCl⁺ + H + 2 e⁻", "ωB97M-V": 10.45, "PBE0-D3(BJ)": 10.38, "r²SCAN-D4": 10.46, "B2GP-PLYP-D3(BJ)": 10.4, "CCSD(T)": 10.54}, {"member": "e⁻ + GaHMeCl → GaMeCl⁺ + H + 2 e⁻", "ωB97M-V": 10.27, "PBE0-D3(BJ)": 10.16, "r²SCAN-D4": 10.29, "B2GP-PLYP-D3(BJ)": 10.18, "CCSD(T)": 10.35}, {"member": "e⁻ + InHMeCl → InMeCl⁺ + H + 2 e⁻", "ωB97M-V": 9.85, "PBE0-D3(BJ)": 9.7, "r²SCAN-D4": 9.8, "B2GP-PLYP-D3(BJ)": 9.7, "CCSD(T)": 9.86}, {"member": "e⁻ + SiHMeCl → SiMeCl⁺ + H + 2 e⁻", "ωB97M-V": 10.86, "PBE0-D3(BJ)": 10.91, "r²SCAN-D4": 10.95, "B2GP-PLYP-D3(BJ)": 10.89, "CCSD(T)": 11.04}, {"member": "e⁻ + GeHMeCl → GeMeCl⁺ + H + 2 e⁻", "ωB97M-V": 10.56, "PBE0-D3(BJ)": 10.52, "r²SCAN-D4": 10.59, "B2GP-PLYP-D3(BJ)": 10.53, "CCSD(T)": 10.7}], "agreement": {"margin": 0.05, "all methods": {"on_each_member's_sign": {"agree": 6, "disagree": 0}, "on_each_pair's_order": {"agree": 14, "disagree": 0, "too_close_to_tell": 1}}, "PBE0-D3(BJ) against ωB97M-V": {"on_each_member's_sign": {"agree": 6, "disagree": 0}, "on_each_pair's_order": {"agree": 15, "disagree": 0}, "mean_difference": -0.055, "mean_absolute_difference_as_percent_of_the_mean_size": 0.7, "mean_absolute_difference_in_changes_between_members_as_percent_of_their_mean_size": 17.3}, "r²SCAN-D4 against ωB97M-V": {"on_each_member's_sign": {"agree": 6, "disagree": 0}, "on_each_pair's_order": {"agree": 14, "disagree": 0, "too_close_to_tell": 1}, "mean_difference": 0.0133, "mean_absolute_difference_as_percent_of_the_mean_size": 0.3, "mean_absolute_difference_in_changes_between_members_as_percent_of_their_mean_size": 11.2}, "B2GP-PLYP-D3(BJ) against ωB97M-V": {"on_each_member's_sign": {"agree": 6, "disagree": 0}, "on_each_pair's_order": {"agree": 15, "disagree": 0}, "mean_difference": -0.05, "mean_absolute_difference_as_percent_of_the_mean_size": 0.6, "mean_absolute_difference_in_changes_between_members_as_percent_of_their_mean_size": 15.1}, "CCSD(T) against ωB97M-V": {"on_each_member's_sign": {"agree": 6, "disagree": 0}, "on_each_pair's_order": {"agree": 15, "disagree": 0}, "mean_difference": 0.102, "mean_absolute_difference_as_percent_of_the_mean_size": 1.0, "mean_absolute_difference_in_changes_between_members_as_percent_of_their_mean_size": 13.7}}}, {"quantity": "the threshold at 0 K of dissociative attachment, with the electron on what remains, in eV", "methods_and_checks": ["A threshold is the least energy that an electron has to bring for the parts at rest, with no barrier or resonance calculated, and a negative one means that the step gives out energy. Single points in PySCF, in a triple-zeta basis with diffuse functions (quadruple zeta for CCSD(T)), on ωB97X-D3(BJ) structures, with a shared spin–orbit shift and, unless the value is vertical, zero-point energy. A member may never have been made. Each ion has the lowest form that any start reached. Other isomers weren't searched for, and may lie lower. Thresholds of attachment aren't checked against measurements."], "members": [{"member": "e⁻ + BHMeCl → BMeCl⁻ + H", "ωB97M-V": 3.8, "PBE0-D3(BJ)": 3.81, "r²SCAN-D4": 3.83, "B2GP-PLYP-D3(BJ)": 3.85, "CCSD(T)": 3.73}, {"member": "e⁻ + AlHMeCl → AlMeCl⁻ + H", "ωB97M-V": 2.04, "PBE0-D3(BJ)": 1.95, "r²SCAN-D4": 2.08, "B2GP-PLYP-D3(BJ)": 2.04, "CCSD(T)": 2.01}, {"member": "e⁻ + GaHMeCl → GaMeCl⁻ + H", "ωB97M-V": 1.4, "PBE0-D3(BJ)": 1.4, "r²SCAN-D4": 1.45, "B2GP-PLYP-D3(BJ)": 1.41, "CCSD(T)": 1.43}, {"member": "e⁻ + InHMeCl → InMeCl⁻ + H", "ωB97M-V": 0.82, "PBE0-D3(BJ)": 0.75, "r²SCAN-D4": 0.77, "B2GP-PLYP-D3(BJ)": 0.68, "CCSD(T)": 0.74}, {"member": "e⁻ + SiHMeCl → SiMeCl⁻ + H", "ωB97M-V": 1.57, "PBE0-D3(BJ)": 1.56, "r²SCAN-D4": 1.64, "B2GP-PLYP-D3(BJ)": 1.62, "CCSD(T)": 1.58}, {"member": "e⁻ + GeHMeCl → GeMeCl⁻ + H", "ωB97M-V": 0.81, "PBE0-D3(BJ)": 0.8, "r²SCAN-D4": 0.84, "B2GP-PLYP-D3(BJ)": 0.81, "CCSD(T)": 0.83}], "agreement": {"margin": 0.05, "all methods": {"on_each_member's_sign": {"agree": 6, "disagree": 0}, "on_each_pair's_order": {"agree": 14, "disagree": 0, "too_close_to_tell": 1}}, "PBE0-D3(BJ) against ωB97M-V": {"on_each_member's_sign": {"agree": 6, "disagree": 0}, "on_each_pair's_order": {"agree": 14, "disagree": 0, "too_close_to_tell": 1}, "mean_difference": -0.0283, "mean_absolute_difference_as_percent_of_the_mean_size": 1.8, "mean_absolute_difference_in_changes_between_members_as_percent_of_their_mean_size": 3.8}, "r²SCAN-D4 against ωB97M-V": {"on_each_member's_sign": {"agree": 6, "disagree": 0}, "on_each_pair's_order": {"agree": 14, "disagree": 0, "too_close_to_tell": 1}, "mean_difference": 0.0283, "mean_absolute_difference_as_percent_of_the_mean_size": 2.6, "mean_absolute_difference_in_changes_between_members_as_percent_of_their_mean_size": 3.6}, "B2GP-PLYP-D3(BJ) against ωB97M-V": {"on_each_member's_sign": {"agree": 6, "disagree": 0}, "on_each_pair's_order": {"agree": 14, "disagree": 0, "too_close_to_tell": 1}, "mean_difference": -0.005, "mean_absolute_difference_as_percent_of_the_mean_size": 2.4, "mean_absolute_difference_in_changes_between_members_as_percent_of_their_mean_size": 5.9}, "CCSD(T) against ωB97M-V": {"on_each_member's_sign": {"agree": 6, "disagree": 0}, "on_each_pair's_order": {"agree": 14, "disagree": 0, "too_close_to_tell": 1}, "mean_difference": -0.02, "mean_absolute_difference_as_percent_of_the_mean_size": 2.3, "mean_absolute_difference_in_changes_between_members_as_percent_of_their_mean_size": 4.6}}}]}